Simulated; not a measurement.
{"formula": "CdAl4As4S", "space_group": "R3m", "property": "pair of antisites", "of": {"defect": "Al and Cd on each other's sites", "charge": 0}, "method": {"name": "r²SCAN supercell, relaxed in a fixed cell", "program": "dft", "known_error": "It wasn't checked against measurement; in our tests larger cells changed it by up to 0.52 eV, and may change it by more where the two atoms aren't neighbours or leave their sites."}, "notes": ["Two nearby atoms of unlike elements, from among Al, As and Cd, were exchanged in a supercell of 70 atoms that repeats every 10.7 Å, and all atoms were relaxed in the fixed cell.", "Only the neutral defect was calculated, though in a crystal with a gap a charged one may cost less.", "An element's sites are numbered in the order in which the structure lists them.", "The remaining notes are on the crystal's structure and ground state.", "The gap in r²SCAN is typically 20 to 30% too narrow, by our tests."], "values": {"energy_to_exchange_two_nearby_atoms_eV": 0.41}, "structure": {"cell": {"a": 4.029, "c": 49.662}, "sites": [["Cd", "3a", 0, 0, 0], ["Al", "3a", 0, 0, 0.1995], ["Al", "3a", 0, 0, 0.4012], ["Al", "3a", 0, 0, 0.5988], ["Al", "3a", 0, 0, 0.8002], ["As", "3a", 0, 0, 0.1498], ["As", "3a", 0, 0, 0.549], ["As", "3a", 0, 0, 0.7505], ["As", "3a", 0, 0, 0.948], ["S", "3a", 0, 0, 0.3555]], "relaxed_in": "r²SCAN", "starting_structure": "a calculated one, made by putting other elements into a structure from the Materials Project or the Crystallography Open Database and relaxing it with the learned potential PET-OMat"}, "ground_state": {"method": "r²SCAN", "program": "dft", "energy_above_hull_meV_per_atom": 0, "magnetic_order": "none"}, "notes_on_the_results": {"notes": ["The cheapest pair is Al2–Cd (4.10 Å), whose exchange takes 0.41 eV.", "The mean distance to the atoms that were nearest to each site goes from 2.41 to 2.59 Å with Cd on Al2's site (3 As and 1 S) and from 2.58 to 2.35 Å with Al on Cd's site (1 As and 3 S, which end at 2.24 to 2.49 Å).", "The crystal's gap in r²SCAN is 1.96 eV, and the swap leaves no level deep in it, and no free electrons or holes.", "A learned potential (PET-OMat) gave DFT its first guesses, and found no other low minimum by pushing the atoms around this pair, leaving aside any in which it goes back. Also relaxed: Al4–Cd (7.03 Å), 0.27 eV higher; Al3–Cd (4.10 Å), 0.35 eV higher; Al1–Cd (7.04 Å), 0.43 eV higher. Further pairs were relaxed only with that potential, which puts Al3–As4 (2.46 Å), Al1–As1 (2.47 Å), Al4–As3 (2.47 Å) and 17 more higher, though it can misrank them."]}, "run_times": {"this_property": ["The learned potential PET-OMat, relaxations of a supercell with an antisite pair (70 atoms, 24 defect positions): 79 s on 16 vCPUs (AMD EPYC).", "r²SCAN relaxation in a fixed cell, 5 runs (70 atoms, 4 k-points): from 19 s (4 steps) to 31 s (5 steps) on 16 vCPUs (AMD EPYC), summing to 2.2 min.", "r²SCAN single point, 9 runs (70 atoms): from 32 s (4 k-points, spin-polarised) to 45 s (12 k-points) on 16 vCPUs (AMD EPYC), summing to 5.3 min.", "r²SCAN single point, 2 runs (10 atoms): 11 s (28 k-points) and 23 s (84 k-points) on 4 vCPUs (AMD EPYC).", "Together these used 2.4 vCPU-hours.", "Its runs, timed or not, include those on the perfect crystal."]}}